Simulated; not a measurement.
{"material": "ScGa on ZnTe(001)", "family": "metallic compounds on III–V and II–VI semiconductors", "design": {"semiconductor": "ZnTe", "face": "(001)", "contact": "ScGa"}, "name": "ScGa on ZnTe(001)", "semiconductor": "ZnTe", "semiconductor_face": "(001)", "contact": "ScGa", "contact_structure": "relaxed from COD 2310243", "contact_space_group": "Cmcm", "spin": "none, so any magnetic order is left out", "terminating_element": null, "segregated_element": null, "method": "Periodic cells of alternating semiconductor and contact, each with two interfaces and its own orientation of the contact, which takes the strain. The learned potential PET-MAD chose each cell's endings and arrangement. Our DFT code then relaxed all but the semiconductor's middle in r²SCAN (PAW, 480 eV). A barrier joins r²SCAN's Fermi level to the bulk's HSE06 band edges through the electrostatic potential in that middle, with spin–orbit coupling in the valence edge. It and the interface energy are means of the cell's two interfaces. The interface energy is against the bulk semiconductor and the strained contact, whose strain energy is the learned potential's, at the chemical potentials given, which are in the middle of any range that is left free, and against the pure element for any added atoms. That with no reservoir has each cell at the potentials that favour it least, of those that the two crystals allow. A relaxation has settled once its forces are under 0.12 eV/Å and the next step promises under 0.03 eV, or once they are under 0.35 eV/Å and two steps have gained under 0.03 eV.", "check_against_measurements": {"summary": "This method failed its comparison with measurements on such contacts. Against 47 published barriers of cleanly laid contacts on III–V crystals, nearly all pure metals and two on an antimony-covered face, it was 0.30 eV off (root mean square), and 0.19 eV too low on average. The difference between two contacts on one crystal was 0.22 eV off, which is worse than the 0.17 eV of predicting none, though the difference between two semiconductors under one metal did beat that. These compounds, the ordered alloys and interface energies are unchecked. So these values are this method's, and aren't known to be a real contact's.", "properties": {}}, "notes": ["every interface is clean and at 0 K; the search lets the outer 3 to 4 Å of each crystal mix, which for a reactive metal can take up most or all of the contact, as that may be only 11 Å thick", "the search is short and can miss the lowest arrangement, and the barriers have no image lowering or band bending", "the k-mesh is shifted to leave out the zone's centre, so states at a band's very edge aren't sampled; a negative barrier means that the Fermi level lies in the band, and its size is rough", "VASP supplied the band edges' small steps from the k-mesh to the true extrema, and the spin–orbit shift", "the comparison with measurements above has no II–VI crystal; in a separate one, electron barriers on ZnS, ZnTe and CdTe were nearly 0.4 eV too low"], "caution": "Some of these results are doubtful; see the notes after them.", "electron_barrier_eV": 1.04, "hole_barrier_eV": 0.92, "hse06_band_gap_eV": 1.96, "interface_energy_J_per_m2": -0.62, "interface_energy_with_no_reservoir_J_per_m2": 0.49, "values_are": "means over the cells", "cells_without_a_result": 0, "barrier_standard_error_eV": 0.39, "barrier_standard_error_is": "from the difference between a cell's two interfaces", "chemical_potentials_against_the_elements_eV": {"Zn": -0.57, "Te": -0.57, "Sc": -0.7, "Ga": -0.7}, "cells": [{"contact_face": "(010)", "contact_strains_percent": [-0.0, -4.5], "area_angstrom2": 74.8, "formula": "Ga20Sc30Te34Zn28", "electron_barrier_eV": 1.04, "hole_barrier_eV": 0.92, "interface_energy_J_per_m2": -0.62, "rough_electron_barriers_at_the_semiconductors_upper_and_lower_faces_from_the_field_in_its_middle_eV": [1.43, 0.65], "depth_of_the_deepest_atom_whose_bonding_differs_from_the_bulks_angstrom": 4.6, "k_mesh": [4, 4, 1], "largest_force_eV_per_angstrom": 0.041, "relaxation_settled": true, "thickest_mixed_layer_angstrom": 2.2, "contact_atoms": 50, "contact_atoms_over_3.6_angstrom_from_the_semiconductors": 30, "structure_from_the_learned_potential": {"lattice_angstrom": [[8.647, 0.0, 0.0], [0.0, 8.647, 0.0], [2.689, -0.876, 37.067]], "species": ["Ga", "Ga", "Ga", "Ga", "Ga", "Sc", "Sc", "Sc", "Sc", "Sc", "Sc", "Sc", "Sc", "Sc", "Sc", "Te", "Te", "Te", "Te", "Te", "Sc", "Zn", "Zn", "Zn", "Zn", "Te", "Te", "Te", "Te", "Zn", "Zn", "Zn", "Zn", "Te", "Te", "Te", "Te", "Zn", "Zn", "Zn", "Zn", "Te", "Te", "Te", "Te", "Zn", "Zn", "Zn", "Zn", "Te", "Te", "Te", "Te", "Zn", "Zn", "Zn", "Zn", "Te", "Te", "Te", "Te", "Zn", "Zn", "Zn", "Zn", "Te", "Te", "Te", "Te", "Zn", "Zn", "Zn", "Zn", "Te", "Te", "Te", "Te", "Te", "Sc", "Sc", "Sc", "Sc", "Sc", "Sc", "Sc", "Sc", "Sc", "Ga", "Ga", "Ga", "Ga", "Ga", "Ga", "Ga", "Ga", "Ga", "Ga", "Sc", "Sc", "Sc", "Sc", "Sc", "Sc", "Sc", "Sc", "Sc", "Sc", "Ga", "Ga", "Ga", "Ga", "Ga"], "cartesian_positions_angstrom": [[2.054, 2.175, -14.618], [0.327, 5.642, -14.612], [3.78, 7.361, -14.611], [7.248, 0.442, -14.605], [5.506, 3.908, -14.596], [8.105, 3.042, -14.014], [6.375, 6.501, -13.999], [4.648, 1.307, -14.001], [2.908, 4.771, -13.96], [1.196, 8.234, -13.962], [2.065, 2.178, -11.873], [0.351, 5.701, -11.858], [3.752, 7.316, -11.854], [7.276, 0.434, -11.836], [5.471, 3.915, -11.82], [8.135, 3.084, -11.012], [6.372, 6.5, -10.985], [4.634, 1.273, -10.964], [2.895, 4.748, -10.837], [1.202, 8.269, -10.821], [6.44, 2.187, -8.818], [5.1, 4.537, -8.574], [7.866, 8.507, -8.47], [5.387, 8.454, -8.067], [7.576, 4.519, -8.056], [4.301, 6.42, -6.92], [4.304, 2.182, -6.932], [0.026, 6.557, -6.918], [0.014, 2.15, -6.95], [6.486, 2.162, -5.35], [6.486, 6.486, -5.35], [2.162, 2.162, -5.35], [2.162, 6.486, -5.35], [6.486, 4.324, -3.822], [6.486, 8.647, -3.822], [2.162, 4.324, -3.822], [2.162, 8.647, -3.822], [0.0, 0.0, -2.293], [0.0, 4.324, -2.293], [4.324, 0.0, -2.293], [4.324, 4.324, -2.293], [0.0, 2.162, -0.764], [0.0, 6.486, -0.764], [4.324, 2.162, -0.764], [4.324, 6.486, -0.764], [2.162, 6.486, 0.764], [2.162, 2.162, 0.764], [6.486, 6.486, 0.764], [6.486, 2.162, 0.764], [2.162, 8.647, 2.293], [2.162, 4.324, 2.293], [6.486, 8.647, 2.293], [6.486, 4.324, 2.293], [4.324, 4.324, 3.822], [4.324, 0.0, 3.822], [8.647, 4.324, 3.822], [8.647, 0.0, 3.822], [4.324, 6.486, 5.35], [4.324, 2.162, 5.35], [8.647, 6.486, 5.35], [8.647, 2.162, 5.35], [6.484, 2.162, 6.953], [6.486, 6.485, 6.914], [2.162, 2.159, 6.847], [2.161, 6.481, 6.841], [2.154, 4.322, 8.354], [2.164, -0.007, 8.354], [6.672, 8.617, 8.524], [6.301, 4.356, 8.528], [4.375, 8.001, 9.678], [8.598, 4.978, 9.682], [4.107, 5.564, 9.798], [0.218, 7.41, 9.819], [4.697, 1.264, 11.971], [8.264, 3.071, 11.973], [6.478, 6.491, 12.169], [2.985, 4.532, 12.203], [1.327, 8.458, 12.207], [3.84, 7.254, 12.623], [0.47, 5.732, 12.625], [5.651, 3.827, 12.797], [7.305, 0.511, 12.798], [8.273, 3.041, 14.996], [4.679, 1.289, 14.994], [3.021, 4.717, 15.085], [1.282, 8.261, 15.088], [6.476, 6.49, 15.084], [3.871, 7.34, 15.561], [0.434, 5.636, 15.564], [5.627, 3.859, 15.598], [7.326, 0.47, 15.598], [2.151, 2.164, 15.753], [3.909, 3.027, 17.311], [7.352, 4.746, 17.243], [5.598, 8.233, 17.242], [2.152, 6.489, 17.25], [0.392, 1.304, 17.313], [4.755, 5.633, 17.905], [8.194, 7.348, 17.906], [6.474, 2.168, 17.933], [3.015, 0.42, 17.918], [1.286, 3.911, 17.919], [3.884, 3.032, 20.181], [7.337, 4.756, 20.166], [5.608, 8.218, 20.167], [2.151, 6.486, 20.161], [0.413, 1.296, 20.183], [4.746, 5.626, 20.811], [8.203, 7.346, 20.809], [6.474, 2.168, 20.823], [3.014, 0.427, 20.81], [1.283, 3.893, 20.814]]}, "structure_relaxed_in_r2scan": {"lattice_angstrom": [[8.647, 0.0, 0.0], [0.0, 8.647, 0.0], [2.744, -0.881, 37.048]], "species": ["Ga", "Ga", "Ga", "Ga", "Ga", "Sc", "Sc", "Sc", "Sc", "Sc", "Sc", "Sc", "Sc", "Sc", "Sc", "Te", "Te", "Te", "Te", "Te", "Sc", "Zn", "Zn", "Zn", "Zn", "Te", "Te", "Te", "Te", "Zn", "Zn", "Zn", "Zn", "Te", "Te", "Te", "Te", "Zn", "Zn", "Zn", "Zn", "Te", "Te", "Te", "Te", "Zn", "Zn", "Zn", "Zn", "Te", "Te", "Te", "Te", "Zn", "Zn", "Zn", "Zn", "Te", "Te", "Te", "Te", "Zn", "Zn", "Zn", "Zn", "Te", "Te", "Te", "Te", "Zn", "Zn", "Zn", "Zn", "Te", "Te", "Te", "Te", "Te", "Sc", "Sc", "Sc", "Sc", "Sc", "Sc", "Sc", "Sc", "Sc", "Ga", "Ga", "Ga", "Ga", "Ga", "Ga", "Ga", "Ga", "Ga", "Ga", "Sc", "Sc", "Sc", "Sc", "Sc", "Sc", "Sc", "Sc", "Sc", "Sc", "Ga", "Ga", "Ga", "Ga", "Ga"], "cartesian_positions_angstrom": [[2.002, 2.178, -14.605], [0.267, 5.657, -14.626], [3.736, 7.36, -14.621], [7.188, 0.461, -14.589], [5.455, 3.909, -14.572], [8.067, 3.057, -14.016], [6.326, 6.512, -14.015], [4.576, 1.299, -13.987], [2.835, 4.78, -13.975], [1.155, 8.241, -13.96], [2.016, 2.181, -11.869], [0.295, 5.715, -11.889], [3.685, 7.33, -11.878], [7.222, 0.441, -11.824], [5.386, 3.901, -11.799], [8.068, 3.093, -11.026], [6.311, 6.502, -11.008], [4.591, 1.268, -10.939], [2.813, 4.767, -10.89], [1.148, 8.274, -10.82], [6.412, 2.241, -8.838], [5.339, 4.673, -8.893], [7.725, 8.458, -8.584], [5.312, 8.532, -7.855], [7.603, 4.432, -7.796], [4.324, 6.348, -6.963], [4.306, 2.214, -6.893], [0.026, 6.592, -6.916], [0.034, 2.06, -6.911], [6.486, 2.162, -5.35], [6.486, 6.486, -5.35], [2.162, 2.162, -5.35], [2.162, 6.486, -5.35], [6.486, 4.324, -3.822], [6.486, 8.647, -3.822], [2.162, 4.324, -3.822], [2.162, 8.647, -3.822], [0.0, 0.0, -2.293], [0.0, 4.324, -2.293], [4.324, 0.0, -2.293], [4.324, 4.324, -2.293], [0.0, 2.162, -0.764], [0.0, 6.486, -0.764], [4.324, 2.162, -0.764], [4.324, 6.486, -0.764], [2.162, 6.486, 0.764], [2.162, 2.162, 0.764], [6.486, 6.486, 0.764], [6.486, 2.162, 0.764], [2.162, 8.647, 2.293], [2.162, 4.324, 2.293], [6.486, 8.647, 2.293], [6.486, 4.324, 2.293], [4.324, 4.324, 3.822], [4.324, 0.0, 3.822], [8.647, 4.324, 3.822], [8.647, 0.0, 3.822], [4.324, 6.486, 5.35], [4.324, 2.162, 5.35], [8.647, 6.486, 5.35], [8.647, 2.162, 5.35], [6.485, 2.163, 6.973], [6.485, 6.487, 6.92], [2.162, 2.163, 6.838], [2.162, 6.486, 6.842], [2.161, 4.316, 8.35], [2.158, 0.01, 8.349], [6.659, 8.61, 8.539], [6.308, 4.364, 8.538], [4.347, 7.999, 9.699], [8.619, 4.978, 9.699], [4.081, 5.574, 9.804], [0.238, 7.403, 9.805], [4.681, 1.269, 11.97], [8.274, 3.065, 11.973], [6.478, 6.49, 12.158], [3.013, 4.562, 12.191], [1.295, 8.42, 12.192], [3.848, 7.26, 12.678], [0.461, 5.721, 12.677], [5.681, 3.838, 12.819], [7.273, 0.495, 12.818], [8.279, 3.039, 14.985], [4.673, 1.296, 14.982], [3.017, 4.713, 15.093], [1.288, 8.268, 15.094], [6.477, 6.49, 15.099], [3.866, 7.346, 15.556], [0.44, 5.635, 15.558], [5.633, 3.855, 15.59], [7.32, 0.48, 15.591], [2.152, 2.166, 15.737], [3.917, 3.028, 17.3], [7.35, 4.748, 17.241], [5.604, 8.231, 17.237], [2.152, 6.494, 17.26], [0.387, 1.309, 17.305], [4.751, 5.637, 17.907], [8.198, 7.343, 17.908], [6.471, 2.164, 17.954], [3.023, 0.419, 17.928], [1.288, 3.92, 17.928], [3.887, 3.041, 20.167], [7.349, 4.757, 20.153], [5.601, 8.224, 20.157], [2.15, 6.491, 20.127], [0.408, 1.293, 20.173], [4.749, 5.63, 20.778], [8.206, 7.356, 20.787], [6.477, 2.17, 20.81], [3.01, 0.438, 20.792], [1.282, 3.889, 20.791]]}}], "notes_on_the_results": {"notes": ["in cell 1 the two interfaces together are rich in the semiconductor's anions, as the search could choose among a face's endings and add atoms; a real contact with fewer to draw on could have another barrier", "in its cell the two crystals have mixed, so the interface isn't abrupt: the barrier there is that of the mixed layer found, and not of the contact's own crystal and face, and the interface energy includes the heat of that reaction, as far as this thin cell and short search let it go", "the search could add or remove atoms at the chemical potentials given, as if from a reservoir, and the interface energy includes what that gained; had the two crystals been their only source, with pure elements left over, the same cells would give 0.49 J/m², or less if those elements reacted in turn", "the calculated gap is 0.2 to 0.4 eV narrower than the measured one"]}, "run_times": ["structure search with the learned potential PET-MAD, 2 runs (112 to 125 atoms): 671 to 767 s each on 16 vCPUs (AMD EPYC).", "r²SCAN relaxation in our DFT code (112 atoms): 294 s on 16 vCPUs (Intel Xeon).", "r²SCAN single point in our DFT code (112 atoms): 1,223 s on 16 vCPUs (Intel Xeon)."]}